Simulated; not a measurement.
{"formula": "Ba3Bi2", "space_group": "P-3m1", "property": "refractive index and optical absorption", "method": {"name": "r²SCAN+rVV10 by independent particles, moved to HSE06's gap, without excitons, local fields, phonons or spin–orbit coupling", "program": "dft", "known_error": "In our tests on 54 crystals with direct gaps over 1.2 eV, it missed the refractive index measured below the gap by 3% on average, while Abbe numbers were about a quarter too high, and absorption near the edge was often only half the measured."}, "notes": ["If p, d or f levels of Bi form a band edge, spin–orbit coupling mixes them, which can brighten a weak or forbidden transition, though not one that parity forbids, and can shrink the spread between polarisations.", "The onsets share the error of HSE06's gap. In our tests on 56 compounds of Tl, Pb or Bi, HSE06 without spin–orbit coupling missed the measured gap by 0.5 eV on average, and was usually too wide.", "The remaining notes are on the crystal's structure and ground state.", "The ground state's two gaps alone don't show whether spin–orbit coupling has inverted the bands.", "Without spin–orbit coupling, the gap in r²SCAN+rVV10 of a compound of Pb, Bi or Po can be far wider than the real one, as it is in PbTe and Bi₂Te₃.", "With spin–orbit coupling a gap in r²SCAN+rVV10 is usually too narrow, unless the bands are inverted, so it needn't be nearer the real one than the gap without."], "caution": "Some of these results are doubtful; see the notes after them.", "values": {"refractive_index_at_long_wavelengths": 3.22, "electronic_permittivity": 10.3, "refractive_index_at_589_nm": 3.58, "refractive_index_at_589_nm_by_polarisation": {"across c": 3.73, "along c": 3.26}, "birefringence_at_long_wavelengths": 0.069, "birefringence_at_589_nm": 0.469, "abbe_number": null, "onset_of_direct_absorption_at_1_per_μm_eV": 0.89, "onset_above_band_gap_eV": 0.3, "onset_of_direct_absorption_at_10_per_μm_eV": 1.35, "direct_absorption_at_589_nm_per_μm": 23, "efficiency_of_an_ideal_solar_cell_0.5_μm_thick_by_direct_absorption_percent": 14.9}, "structure": {"cell": {"a": 5.972, "c": 7.439}, "sites": [["Ba", "1a", 0, 0, 0], ["Ba", "2d", "1/3", "2/3", 0.304], ["Bi", "2d", "1/3", "2/3", 0.7882]], "relaxed_in": "r²SCAN+rVV10", "starting_structure": "a calculated one from the Open Quantum Materials Database"}, "ground_state": {"method": "r²SCAN+rVV10", "program": "dft", "energy_above_hull_meV_per_atom": 21, "magnetic_order": "none"}, "notes_on_the_results": {"notes": ["Every transition is moved up by 0.06 eV, which makes the least direct gap 0.81 eV, as in HSE06. The band gap in HSE06 is 0.59 eV, and without phonons nothing is absorbed between the two.", "The transition across r²SCAN+rVV10's least direct gap, at K, is weak: its Kane energy 2|p|²/m is 0.49 eV, as a mean over polarisations (0.00 across c and 1.5 along c). The first transition at that point whose mean Kane energy is 1 eV or more lies 2.02 eV higher.", "Some polarisation reaches 1 per μm at 0.82 eV, and at 0.98 eV all of them do, a spread of 0.16 eV. By axis, it is first reached at 0.98 eV across c and 0.82 eV along c.", "Up to 8 eV, the mean ε₂, smoothed by 0.1 eV, has peaks of 13 at 2.6 eV and 11 at 3.7 eV.", "Light of 589 nm lies above the direct gap, so the index there is the real part of a complex one, which we haven't tested and which can change fast with the wavelength. The mean index rises by 0.1127 from 656 to 486 nm, for an Abbe number of 22.9, which doesn't count, since the crystal absorbs at or near those wavelengths.", "Sunlight (AM1.5G) offers 63.0 mA/cm² above the band gap of 0.59 eV, of which a film 500 nm thick on a mirror, with no reflection at its front, absorbs 51.6 by direct transitions. With only the radiative loss of a perfect absorber with that gap, a film's efficiency would be 14.9%.", "Spin–orbit coupling, which is left out, narrows the least direct gap by 0.20 eV, and may move the onsets by as much. A solar cell's efficiency could be far from this one.", "Spin–orbit coupling may invert these bands, which would make this spectrum's edge false.", "The remaining notes are on the crystal's structure and ground state.", "The crystal lies 21 meV per atom above another structure of this formula, one built by analogy with a form of Ba₃P₂, in space group I-42d."]}, "run_times": {"this_property": ["HSE06 single point with band energies (5 atoms, 100 k-points, bands at 1 k-point): 15 s on 16 vCPUs (AMD EPYC).", "r²SCAN+rVV10 single point with independent-particle optics (5 atoms, 144 k-points, 84 bands, k·p interpolation between the k-points): 30 s on 4 vCPUs (AMD EPYC).", "r²SCAN+rVV10 single point with independent-particle optics (5 atoms, 144 k-points, 1 k-point for the optics, 26 empty bands): 17 s on 4 vCPUs (AMD EPYC).", "Together these used 7.1 vCPU-minutes."]}}